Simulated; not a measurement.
{"film": "amorphous Si₄O₅N₂", "guest": "Rh", "charge": "0", "method": "Plane-wave PAW DFT in our DFT code, at Γ, in fixed periodic cells with one added atom of the guest. Many starts were proposed by a learned potential, and r²SCAN found every structure here, with a cutoff of 330 eV, coarse grids and a held total spin. Energies are single points at those structures, with a free spin and the program's search for lower electronic states, in r²SCAN, r²SCAN+rVV10 and PBEsol at 570 eV, and in HSE06 and DD-PBE0 at 510 eV. (The cutoffs are smooth, and the program's warnings quote their upper ends, 10% higher.) Another method may prefer another site, spin or path than r²SCAN's. DD-PBE0 is PBE0 with 1/ε∞ of exact exchange, here 0.39. A full shell with a wide gap was tested for a magnetic state only in r²SCAN. There is no spin–orbit coupling, and no thermal or zero-point term. A cell's highest filled and lowest empty Kohn–Sham levels are given where they lie at the guest, shifted for its images, which can put them outside the gap.", "cells": "The film is modelled by 6 periodic cells, with no surface, which were chosen from 32 for a low energy, a wide gap and few dangling bonds. First learned NEP potentials quenched them from the melt at a median rate of about 4 K/ps and a chosen density, with springs against gas molecules, and the learned PET-MAD-S 1.6 annealed those. r²SCAN, in an earlier build of our DFT code, then aged each by keeping whichever of over 100 local disturbances lowered it, and r²SCAN+rVV10 relaxed it to zero stress. This record uses 2 of them.", "check_against_measurements": "This film and charge haven't been checked. In the method's main check, which it missed, singly charged ions' barriers in SiO₂ and As₂Se₃ were about a quarter too low. Six looser comparisons were from 56% too low to 31% too high, and four disputed or doubtful measurements were missed by factors of 2 to 9.", "known_errors": "Cells' barriers scatter by a median 21% of their mean. A missed chain leaves a barrier too high, and a missed site too low. Searched twice as hard from another seed, 11 barriers under 2.8 eV moved by a mean of 7% (37% at worst). Higher ones are usually too high: 11 moved by a mean of 12% (39% at worst), mostly downwards. The RPA, at r²SCAN's structures, differed from 113 full shells' barriers by a mean of 4%, and VASP's r²SCAN from 14 barriers by 1%. In cells four times as large, 9 barriers at charge +1 moved by a mean of 1.4%, and 3 other saddles weren't found again. Real films have rarer and deeper traps, and other defects, than a few small cells do.", "film_alone": {"atoms_in_a_cell": {"N": 20, "O": 50, "Si": 40}, "density_g_per_cm3": 2.5, "r²SCAN_permittivity_at_Γ_as_a_median_of_three_cells": {"static": 4.71, "optical": 2.55}, "gap_at_Γ_eV": {"r²SCAN": 4.7, "r²SCAN+rVV10": 4.6, "PBEsol": 4.09, "HSE06": 5.65, "DD-PBE0": 7.7}}, "definitions": "A cell's barrier is the highest top on the lowest chain of hops found that takes the guest from its lowest site to a site at least 10 Å away, and counts from the lowest site. The search, in r²SCAN, pulled the guest from the low sites in many directions, ran elastic bands between some of them, converged the saddles that mattered, and relaxed to both sides of each. The other methods were run only at the first site and r²SCAN's one or two highest tops, so they can miss their own highest. It's that atom's own barrier, with no field and no other defect. The charge is the whole cell's, and the barrier has no correction for its images. The film's strain energy is that of its atoms as they stand, with the guest taken away, over the untouched film. Its lasting change compares the last site with the first, each emptied and relaxed. Two of the film's atoms count as bonded up to 0.33 Å over their covalent radii's sum, unless both are Si, Ge, B or P and they share two or more N, O or C neighbours. A bond is listed as broken or made only if their distance also changes by over 0.5 Å, and a metal's contacts with metals, Si or Ge aren't listed.", "this_charge's_mean_energy_over_the_stablest_at_mid-gap_eV": {"r²SCAN": 0.0, "HSE06": 0.0}, "mean_barrier_eV": {"r²SCAN": 2.71, "r²SCAN+rVV10": 2.71, "PBEsol": 2.59, "HSE06": 2.67, "DD-PBE0": 2.67}, "methods_spread_percent_of_r²SCAN's": 4, "methods_agree_on_the_cells'_order": true, "rates": {"about": "log₁₀ of the rate a second of such a move, from each method's mean barrier, with an assumed prefactor of 10¹³ a second, no field, and the film and the charge unchanged. An error of 0.2 eV is 1.5 powers of ten at 400 °C.", "100 °C": {"r²SCAN": -23.6, "r²SCAN+rVV10": -23.6, "PBEsol": -22.0, "HSE06": -23.1, "DD-PBE0": -23.1, "r²SCAN's_slowest_and_fastest_cells": [-29.1, -18.0]}, "400 °C": {"r²SCAN": -7.3, "r²SCAN+rVV10": -7.3, "PBEsol": -6.4, "HSE06": -7.0, "DD-PBE0": -7.0, "r²SCAN's_slowest_and_fastest_cells": [-10.3, -4.2]}}, "by_cell": {"cell 1": {"search": "5 paths that a learned potential proposed, 215 pulls (13 of them drawing together atoms of the film that had lost a bond) and 10 bands met 76 sites and 20 converged saddles, in 7,299 force calls, of which the last 3,844 gained little or nothing.", "barrier_eV": {"r²SCAN": 2.29, "r²SCAN+rVV10": 2.32, "PBEsol": 2.44, "HSE06": 2.28, "DD-PBE0": 2.16}, "r²SCAN": {"lowest_site": {"film's_bonds_changed": {"broken": {"Si–N": 1}}, "neighbours_Å": "N 2.04, Si 2.21, N 2.32", "guest's_Bader_charge_e": -0.08, "cell's_moment_μB": 1.0, "guest's_Hirshfeld_moment_μB": 0.92, "highest_filled_level": {"over_the_film's_valence_edge_eV": 1.62, "share_on_the_guest": 0.58}, "lowest_empty_level": {"over_the_film's_valence_edge_eV": 2.62, "share_on_the_guest": 0.83}, "film's_strain_energy_eV": 3.21, "atoms_within_3.6_Å_of_the_guest_xyz": "N -0.69 0.48 1.86; Si -1.63 -1.46 0.30; N 0.27 -0.48 -2.26; O -2.94 -0.54 0.80; N -1.83 -2.24 -1.23; Si -2.39 0.38 2.05; Si -0.61 -2.04 -2.37; Si -0.48 0.91 -3.10; Si 1.76 -1.47 -2.38; N -0.95 2.36 -2.22; O 2.94 -0.96 -1.38; O -1.67 -2.70 1.38; Si -0.60 0.03 3.50"}, "highest_top": {"distance_from_the_lowest_site_Å": 5.2, "film's_bonds_changed_since_then": {"made": {"Si–N": 1}}, "neighbours_Å": "O 2.27, O 2.31, Si 2.35", "guest's_Bader_charge_e": 0.09, "cell's_moment_μB": 1.0, "guest's_Hirshfeld_moment_μB": 1.02, "highest_filled_level": {"over_the_film's_valence_edge_eV": 2.29, "share_on_the_guest": 0.82}, "lowest_empty_level": {"over_the_film's_valence_edge_eV": 3.91, "share_on_the_guest": 0.49}, "film's_strain_energy_eV": 0.54}, "hops": [{"top_eV": 1.21, "top_is": "the highest point of a pull or a band, as no saddle converged", "neighbours_at_the_top_Å": "N 2.19, Si 2.23, N 2.37, N 2.58", "next_site_eV": 0.45, "neighbours_there_Å": "N 2.02, N 2.07, Si 2.35", "guest_moves_Å": 0.4, "film's_largest_move_Å": 1.4, "lesser_sites_passed": 1}, {"top_eV": 1.64, "neighbours_at_the_top_Å": "N 2.15, Si 2.25, N 2.47", "next_site_eV": 1.01, "neighbours_there_Å": "N 1.92, Si 2.19, O 2.36", "guest_moves_Å": 4.6, "film's_largest_move_Å": 0.8, "lesser_sites_passed": 1}, {"top_eV": 2.29, "neighbours_at_the_top_Å": "O 2.27, O 2.31, Si 2.35", "next_site_eV": 1.53, "guest_moves_Å": 3.3, "film's_largest_move_Å": 0.9}, {"top_eV": 2.17, "neighbours_at_the_top_Å": "O 2.18, O 2.38, O 2.46, Si 2.96", "next_site_eV": 1.95, "neighbours_there_Å": "O 2.21, O 2.23, O 2.40", "guest_moves_Å": 2.3, "film's_largest_move_Å": 0.6, "lesser_sites_passed": 1}, {"top_eV": 2.27, "neighbours_at_the_top_Å": "O 2.27, O 2.35, N 2.70", "next_site_eV": 1.37, "neighbours_there_Å": "N 2.09, Si 2.27", "guest_moves_Å": 2.7, "film's_largest_move_Å": 0.2, "lesser_sites_passed": 1}, {"top_eV": 1.92, "neighbours_at_the_top_Å": "O 2.20, Si 2.28, N 2.56, N 2.65, Si 2.70", "next_site_eV": 1.74, "guest_moves_Å": 2.5, "film's_largest_move_Å": 0.2, "lesser_sites_passed": 1}], "film's_bonds_changed_at_the_end": {"made": {"Si–N": 1}}, "lasting_change_in_the_film_eV": 0.0}}, "cell 2": {"search": "7 paths that a learned potential proposed, 372 pulls (29 of them drawing together atoms of the film that had lost a bond) and 14 bands met 98 sites and 31 converged saddles, in 11,075 force calls, of which the last 7,510 gained little or nothing.", "barrier_eV": {"r²SCAN": 3.12, "r²SCAN+rVV10": 3.1, "PBEsol": 2.73, "HSE06": 3.05, "DD-PBE0": 3.18}, "r²SCAN": {"lowest_site": {"film's_bonds_changed": {"broken": {"Si–N": 1}}, "neighbours_Å": "N 2.02, Si 2.23, O 2.34", "guest's_Bader_charge_e": -0.06, "cell's_moment_μB": 1.0, "guest's_Hirshfeld_moment_μB": 0.87, "highest_filled_level": {"over_the_film's_valence_edge_eV": 0.86, "share_on_the_guest": 0.78}, "lowest_empty_level": {"over_the_film's_valence_edge_eV": 2.14, "share_on_the_guest": 0.79}, "film's_strain_energy_eV": 2.6, "atoms_within_3.6_Å_of_the_guest_xyz": "N -1.73 0.67 -0.79; Si 0.74 2.01 0.61; O 2.01 -0.64 1.03; O -1.06 -2.60 0.54; O 1.86 -2.02 -1.02; O 1.35 1.66 2.09; Si -2.90 -0.60 -0.71; O 1.90 2.63 -0.32; Si 2.31 0.39 2.32; Si -1.85 1.93 -1.94; O -3.06 -1.04 0.86; O -0.23 3.28 0.94; Si 2.96 -1.71 0.14; O -0.44 2.19 -2.75"}, "highest_top": {"distance_from_the_lowest_site_Å": 9.8, "film's_bonds_changed_since_then": {"made": {"Si–N": 1}}, "neighbours_Å": "O 2.24, O 2.25, Si 2.40, O 2.45, O 2.67", "guest's_Bader_charge_e": 0.09, "cell's_moment_μB": 1.0, "guest's_Hirshfeld_moment_μB": 0.97, "highest_filled_level": {"over_the_film's_valence_edge_eV": 1.75, "share_on_the_guest": 0.82}, "lowest_empty_level": {"over_the_film's_valence_edge_eV": 3.45, "share_on_the_guest": 0.81}, "film's_strain_energy_eV": 1.06, "atoms_within_3.6_Å_of_the_guest_xyz": "O -1.51 1.48 -0.74; O 0.42 1.11 1.92; Si -2.40 0.16 -0.10; O 2.39 -0.35 -0.40; Si -1.06 0.40 2.38; O -2.18 -1.50 -0.36; O 0.82 -2.14 -1.45; Si 1.85 -0.95 -1.87; O -2.48 0.46 1.51; Si -1.03 2.99 -1.18; N 1.14 -0.12 -3.20; O 0.37 3.39 -0.47; Si 3.36 0.90 0.02; N -0.95 -1.11 3.18; Si 1.59 2.22 2.30"}, "hops": [{"neighbours_at_the_top_Å": "O 2.21, Si 2.23, O 2.24, Si 2.36, N 2.52, O 2.55", "neighbours_there_Å": "N 2.07, Si 2.23, O 2.31", "guest_moves_Å": 4.6, "film's_largest_move_Å": 1.2, "lesser_sites_passed": 4}, {"neighbours_at_the_top_Å": "O 2.28, Si 2.31, O 2.31, N 2.35, Si 2.96, Si 3.03", "neighbours_there_Å": "N 2.01, O 2.11, Si 2.21, O 2.65", "guest_moves_Å": 2.3, "film's_largest_move_Å": 0.7}, {"top_is": "the highest point of a pull or a band, as no saddle converged", "neighbours_at_the_top_Å": "O 2.06, N 2.35, N 2.42, Si 2.47, Si 2.52", "neighbours_there_Å": "O 2.08, N 2.25, Si 2.38", "guest_moves_Å": 1.7, "film's_largest_move_Å": 0.6}, {"neighbours_there_Å": "O 2.25, N 2.32, Si 2.48", "guest_moves_Å": 1.8, "film's_largest_move_Å": 0.3}, {"neighbours_at_the_top_Å": "O 2.24, O 2.25, Si 2.40, O 2.45, O 2.67", "guest_moves_Å": 3.2, "film's_largest_move_Å": 0.4, "lesser_sites_passed": 1}], "film's_bonds_changed_at_the_end": {"made": {"Si–N": 1}}, "lasting_change_in_the_film_eV": 0.0}}}, "run_times": ["further relaxations at one charge, in r²SCAN at the searches' cutoff, in our DFT code, 2 runs (111 atoms): 141 to 151 s each on one H100.", "a stretch of the search for hops, in r²SCAN at the searches' cutoff, in our DFT code, 4 runs (111 atoms): 825 to 1,958 s each on one H100.", "searches for saddles and their ends with a learned potential, and not DFT, 4 runs (111 atoms): 324 to 397 s each on one shared H100.", "saddles from proposed paths, in r²SCAN at the searches' cutoff, in our DFT code, 2 runs (111 atoms): 171 to 189 s each on one H100.", "bands that could complete a lower chain, in r²SCAN at the searches' cutoff, in our DFT code, 2 runs (111 atoms): 120 to 129 s each on one H100.", "single points in r²SCAN, with the search for lower states, in our DFT code, 6 runs (110 to 111 atoms): 178 to 598 s each on 8 vCPUs (AMD EPYC, AMD EPYC 9755).", "single points in r²SCAN, then r²SCAN+rVV10, then PBEsol, with the search for lower states, in our DFT code, 5 runs (111 atoms): 302 to 577 s each on 8 vCPUs (AMD EPYC 9755, Intel Xeon).", "single points in HSE06, then DD-PBE0, with the search for lower states, in our DFT code, 5 runs (111 atoms): 27 to 44 s each on one H100.", "relaxations of the film with the guest taken out, in r²SCAN at the searches' cutoff, in our DFT code, 2 runs (110 atoms): 141 to 608 s each on 4 vCPUs (AMD EPYC 9755, Intel Xeon)."]}